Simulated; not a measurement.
{"what": "The least recoil energy that knocks HfCl off a surface, as in sputtering and in the ion step of plasma atomic layer etching", "surface": "a rearranged form of bare monoclinic HfO₂(001), then modified (O replaced by 2 Cl: 3 in the cell, or 2.8 per nm²)", "kick": "It's given to the group HfCl, led by its Hf, with ligands that it shared with its neighbours, along the outward normal. All its atoms get the same velocity, whereas a real collision usually hits one. Of a recoil of the Hf alone, only 83% would be the motion of the group as a whole, so its threshold could be quite different.", "series": "Other records change the material, its ending, the modifier, its coverage, the kicked atoms or the angle.", "method": "Born–Oppenheimer molecular dynamics in plane-wave PAW DFT, with r²SCAN in VASP, a cutoff of 400 eV and no dipole correction. It has Γ alone, Gaussian smearing of 0.08 eV, whose free energy it follows, and the PAW files Cl, Hf_pv and O.", "search": "The kicked atoms are given one common velocity, and the rest start still, at 0 K. Velocity Verlet moves them on VASP's forces, with no thermostat and a time step that keeps each move under about 0.1 Å. As bonds stretch, the electrons are solved again from spin-polarised starts, and a lower state is taken. A trial near the threshold then goes back to about where that state became the lower. The energy that it still gains is added to the outward motion of the kicked atoms and their ligands. A trial ends once the leading atom has turned back, or has come clear, with whatever it carries, by 2.5 Å more than the covalent radii's sum and at least 4 Å, or by 0.8 Å less once it's over the whole slab and pulled by under 0.2 eV/Å. One that does neither in 1.6 ps or 700 steps, or that nears the slab's next image, counts as not leaving. One that is clear counts as leaving if it has energy to spare. That is its kinetic energy along the normal, less the binding that remains and the numerical drift of the total energy, of which a hot molecule, or one with atoms that weren't kicked, is charged only its rise's share. The binding comes from the slab and the fragment calculated apart, each neutral and as it stands. Kicks are tried until one that takes it off and one that doesn't lie within 6%. That assumes that a stronger kick never does less, which can fail where the atom runs into others or can take them with it. Where that seemed likely, a weaker kick was tried too.", "limits": "This is one site and one direction, and counts only the first flight. What leaves is taken to be neutral, and the electrons stay in their lowest state that was found. Their total spin is free to change, which a real flight may be too quick for, and would then cost more. There are no vibrations, which would spread the threshold, and no spin–orbit coupling, which would lower it for a heavy open-shell atom. It isn't the ion energy at which sputtering begins, since an ion passes on only part of its energy, and that has to be turned outwards.", "check_against_measurements": "Three thresholds in r²SCAN were checked against electron-beam damage. A threshold's largest part is the energy to free an atom, which was checked by 24 elements' cohesive energies, without zero-point or spin–orbit terms. In r²SCAN those are a mean of 0.36 eV (6%) off, and the differences between elements 0.51 eV (25%), of which 94% have the right sign. The three thresholds meet the marks that were set beforehand, and those differences miss theirs, of 20%. Neither check has a surface of this sort, so it's unchecked.", "slab": "Hf₃₂Cl₆O₆₁, over 106 Å². The slab was cut from the bulk crystal, with 4 trilayers, of which the lowest is held. Its back is bare and relaxed. All that, and any count in its name, describes the surface as it was first made. A further search with nothing added, on learned potentials and then in DFT, found a rearranged form, which is the start here. Its energy against the first, in eV a cell, is -0.35 in r²SCAN+rVV10, -0.07 in RPBE and -0.15 in rev-vdW-DF2. Back bonds broken: 2 Hf–O. New ones: 2 Hf–O. A real surface needn't have this form. The modified layer is the lowest, in r²SCAN+rVV10 in our DFT code, of those that learned potentials proposed after 6,129 trial structures. A plasma leaves a layer that is less ordered, and often thicker. Its lattice is r²SCAN+rVV10's, from our DFT code. Its free atoms were relaxed in r²SCAN in VASP, to a largest force of 0.04 eV/Å.", "threshold_in_r²SCAN": {"eV": 24.2, "between_eV": [23.99, 25.31], "found": "where the spare energy vanishes, by interpolation", "the_Hf_leaves_just_above_it_as": "HfClO₂", "note": "After a kick of 23.99 eV, HfClO₂ comes clear, but too slowly along the normal to get away. It then still has 2.2 eV of sideways motion, and wasn't followed further, so it might bounce off, and a kick under this threshold remove it in the end."}, "the_kicked_atoms": {"about": "In r²SCAN, before the kick. Bonds are judged by distance, up to 1.25 times the covalent radii's sum, but none is counted between a compound's cations, and only one for an H on a non-metal. Bader's charges scatter by about 0.1 e between like atoms.", "kicked_mass_Da": 213.9, "depth_of_the_Hf_under_the_highest_atom_Å": 3.62, "bonds_to_the_rest_Å": {"Hf–O": [1.96, 2.02, 2.05, 2.07, 2.91], "Hf–Cl": [2.89], "Cl–Hf": [2.57]}, "bonds_within_the_group_Å": {"Hf–Cl": [2.59]}, "in_the_way": "Going straight, a kicked Hf would pass 1.73 Å from O 92. They're 1.95 Å apart at rest, and their covalent radii sum to 2.41. That atom is carried off too.", "Bader_charges_e": {"the_kicked_Hf": 2.56, "the_whole_group": 1.88, "mean_of_the_atoms_that_hold_it": {"Cl": -0.71, "Hf": 2.56, "O": -1.27}}, "the_slab's_gap_on_these_k_points_eV": 4.29}, "frozen_removal_energy": {"about": "The energy to take the kicked atoms far away with every atom frozen, theirs and the slab's, as single points on the r²SCAN structure. The slab and the free atoms are each neutral, and each the lowest that a few starting spins led to. The other methods start from r²SCAN's electronic states, and only rVV10 has long-range dispersion. Nothing relaxes, so it's more than a desorption energy.", "eV": {"r²SCAN": 20.99, "r²SCAN+rVV10": 21.48, "PBEsol": 20.87, "RPBE": 18.45, "HSE06": 20.77}, "the_methods": "agree that it costs energy", "spread_eV": 3.03, "spread_%_of_r²SCAN's": 14.4, "moments_in_r²SCAN_μB": {"free HfCl": 1, "the slab that is left": 3.0}}, "trials_in_r²SCAN": [{"kick_eV": 23.99, "outcome": "HfClO₂ comes clear, but would fall back", "after_fs": 400, "steps_calculated": 156, "highest_rise_of_the_group's_centre_Å": 7.04, "kinetic_energy_along_the_normal_eV": 0.42, "binding_that_remains_eV": 0.66, "spare_eV": -0.57, "gained_by_changes_of_spin_state_eV": 0.04, "drift_of_the_total_energy_%_of_the_kick": 2.7}, {"kick_eV": 25.31, "outcome": "HfClO₂ leaves", "after_fs": 250, "steps_calculated": 114, "highest_rise_of_the_group's_centre_Å": 6.62, "kinetic_energy_along_the_normal_eV": 3.76, "binding_that_remains_eV": 0.85, "spare_eV": 2.58, "gained_by_changes_of_spin_state_eV": 0.04, "drift_of_the_total_energy_%_of_the_kick": 2.0}, {"kick_eV": 29.68, "outcome": "HfClO₂ leaves", "after_fs": 198, "steps_calculated": 95, "highest_rise_of_the_group's_centre_Å": 6.64, "kinetic_energy_along_the_normal_eV": 8.4, "binding_that_remains_eV": 0.86, "spare_eV": 7.19, "gained_by_changes_of_spin_state_eV": 0.02, "drift_of_the_total_energy_%_of_the_kick": 1.5}], "the_slowest_flight_that_left": {"about": "In r²SCAN, after the kick of 25.31 eV. The rise, the kinetic energy and the pull are along the normal, for the centre of mass of the kicked atoms with any ligands that hung on them, less any that have broken away. Their moment is that within the PAW spheres, which hold only part of it.", "columns": ["fs", "rise_Å", "kinetic_energy_eV", "the_cell's_potential_energy_eV", "pull_back_eV_per_Å", "moment_μB"], "rows": [[10.66, 0.5, 23.13, 2.04, 6.9, 0.0], [22.89, 1.04, 19.37, 4.95, 6.75, 0.0], [36.2, 1.57, 16.05, 7.03, 5.78, 0.0], [48.23, 2.01, 13.65, 8.48, 5.21, 0.0], [63.84, 2.53, 10.99, 10.06, 5.02, 0.0], [80.13, 3.01, 9.26, 11.02, 0.98, 0.0], [97.28, 3.5, 8.65, 12.65, 2.95, 0.0], [116.19, 4.01, 7.17, 14.2, 2.15, 0.0], [136.16, 4.51, 6.89, 15.21, 1.63, 0.0], [160.57, 5.05, 4.01, 15.92, 3.34, 0.0], [185.43, 5.52, 3.63, 16.3, 4.53, 0.0], [217.41, 6.04, 3.28, 16.71, -3.25, 0.01], [244.41, 6.51, 3.24, 16.33, 0.26, 0.03]], "hardest_pull_eV_per_Å": 7.18, "at_a_rise_of_Å": 0.68, "as_HfClO₂_comes_clear": {"angle_from_the_normal_deg": 26, "kinetic_energy_of_its_sideways_motion_eV": 0.88, "kinetic_energy_of_its_rotation_and_vibration_eV": 1.38, "kinetic_energy_of_the_slab_eV": 3.16, "largest_move_of_an_atom_of_the_slab_Å": 1.66}}, "tests_of_the_method": {"The frozen removal energy in r²SCAN on a shifted 2×2 mesh": {"eV": 21.06, "difference_eV": 0.07, "difference_%": 0.3}}, "structure": {"about": "In Å, with atoms counted from 0.", "cell": [[10.179, 0.0, 0.0], [0.0, 10.368, 0.0], [0.0, 0.0, 26.4]], "symbols": ["O", "O", "O", "O", "O", "O", "O", "O", "Hf", "Hf", "Hf", "Hf", "Hf", "Hf", "Hf", "Hf", "O", "O", "O", "O", "O", "O", "O", "O", "O", "O", "O", "O", "O", "O", "O", "O", "Hf", "Hf", "Hf", "Hf", "Hf", "Hf", "Hf", "Hf", "O", "O", "O", "O", "O", "O", "O", "O", "O", "O", "O", "O", "O", "O", "O", "O", "Hf", "Hf", "Hf", "Hf", "Hf", "Hf", "Hf", "Hf", "O", "O", "O", "O", "O", "O", "O", "O", "O", "O", "O", "O", "O", "O", "O", "O", "Hf", "Hf", "Hf", "Hf", "Hf", "Hf", "Hf", "Hf", "O", "O", "O", "O", "O", "Cl", "Cl", "Cl", "Cl", "Cl", "Cl"], "positions": [[4.043, 3.686, 2.0], [4.043, 8.87, 2.0], [9.132, 3.686, 2.0], [9.132, 8.87, 2.0], [1.29, 1.035, 2.263], [1.29, 6.219, 2.263], [6.38, 1.035, 2.263], [6.38, 6.219, 2.263], [2.806, 4.949, 2.895], [2.806, 10.134, 2.895], [7.896, 4.949, 2.895], [7.896, 10.134, 2.895], [0.106, 2.399, 3.099], [0.106, 7.583, 3.099], [5.196, 2.399, 3.099], [5.196, 7.583, 3.099], [1.55, 3.67, 3.667], [1.55, 8.854, 3.667], [6.64, 3.67, 3.667], [6.64, 8.854, 3.667], [3.633, 1.3, 3.998], [3.633, 6.484, 3.998], [8.723, 1.3, 3.998], [8.723, 6.484, 3.998], [3.928, 3.982, 4.572], [3.922, 9.155, 4.584], [9.012, 3.985, 4.589], [9.01, 9.163, 4.555], [0.854, 1.621, 5.01], [0.855, 6.802, 5.011], [5.96, 1.598, 4.994], [5.95, 6.794, 5.003], [2.476, 2.805, 5.44], [2.476, 7.99, 5.46], [7.575, 2.803, 5.459], [7.567, 7.995, 5.45], [4.762, 0.218, 5.825], [4.756, 5.408, 5.82], [9.831, 0.209, 5.81], [9.846, 5.414, 5.845], [1.274, 4.217, 6.246], [1.26, 9.383, 6.252], [6.351, 4.205, 6.244], [6.313, 9.32, 6.309], [3.171, 1.286, 6.707], [3.183, 6.472, 6.748], [8.27, 1.264, 6.709], [8.249, 6.477, 6.758], [3.612, 3.827, 7.126], [3.574, 8.995, 7.167], [8.707, 3.781, 7.166], [8.711, 9.011, 7.085], [0.405, 0.916, 7.713], [0.419, 6.129, 7.714], [5.51, 0.971, 7.65], [5.532, 6.161, 7.72], [2.069, 4.971, 8.042], [2.042, 10.128, 8.057], [7.186, 4.916, 8.068], [7.205, 10.157, 8.075], [4.32, 2.374, 8.409], [4.347, 7.587, 8.493], [9.402, 2.318, 8.536], [9.263, 7.565, 8.506], [0.927, 3.495, 8.835], [0.792, 8.717, 8.874], [5.992, 3.475, 8.819], [5.713, 9.017, 8.994], [2.794, 1.293, 9.311], [2.83, 6.453, 9.436], [7.739, 1.37, 9.279], [7.913, 6.271, 9.421], [3.28, 3.964, 9.725], [3.089, 9.14, 9.794], [8.357, 3.835, 9.749], [8.1, 8.949, 9.578], [5.064, 1.675, 10.42], [5.206, 6.945, 10.368], [0.03, 1.709, 10.503], [-0.036, 6.787, 10.356], [1.665, 2.954, 10.704], [1.583, 7.867, 10.554], [6.786, 2.714, 10.614], [6.509, 8.425, 10.79], [3.761, 0.291, 10.977], [4.189, 5.298, 10.984], [10.392, 0.526, 12.14], [8.999, 5.275, 11.015], [0.53, 4.391, 11.366], [0.814, 9.121, 11.832], [2.172, 1.183, 11.871], [5.831, 4.377, 11.218], [5.155, 9.494, 11.708], [2.979, 6.986, 12.508], [8.142, 3.477, 12.698], [10.4, 1.116, 14.407], [3.214, 3.774, 12.719], [7.837, 0.238, 12.146], [7.77, 6.962, 12.518]], "held_atoms": [0, 1, 2, 3, 4, 5, 6, 7, 8, 9, 10, 11, 12, 13, 14, 15, 16, 17, 18, 19, 20, 21, 22, 23], "kicked_atoms": [83, 98], "direction_of_the_kick": [0, 0, 1], "moves_of_over_0.2_Å_by_the_end_of_the_trial_at_25.31_eV": {"O 49": [0.12, 0.09, 0.17], "O 52": [-0.01, -0.16, 0.24], "Hf 59": [0.21, -0.13, 0.27], "Hf 63": [0.25, 0.14, 0.12], "O 65": [0.41, -0.07, 0.25], "O 67": [0.27, -0.33, 0.12], "O 68": [-0.07, -0.07, 0.28], "O 69": [0.36, 0.01, 0.23], "O 71": [0.27, 0.05, 0.03], "O 72": [-0.02, -0.16, 0.14], "O 73": [0.44, -0.04, 0.26], "O 75": [0.67, 0.27, 0.0], "O 76": [0.02, -0.09, 0.4], "O 77": [0.92, -0.11, 6.93], "O 79": [0.31, 0.06, 0.3], "Hf 81": [0.39, 0.02, 0.24], "Hf 82": [-0.16, 0.13, 0.0], "Hf 83": [-1.26, -0.15, 6.59], "Hf 84": [-0.15, 0.1, 0.36], "Hf 85": [-0.12, -0.2, 0.2], "O 89": [0.97, 0.43, 0.13], "O 90": [0.24, 0.42, 0.27], "O 91": [0.1, 0.45, -0.26], "O 92": [0.39, -0.27, 4.14], "Cl 93": [0.53, 0.14, 0.15], "Cl 95": [0.38, 0.69, -0.3], "Cl 96": [0.66, 0.0, 0.38], "Cl 97": [0.85, -1.2, 0.77], "Cl 98": [-3.01, 2.64, 6.78]}}, "run_times": ["r²SCAN relaxation in VASP (99 atoms): 942 s on 16 vCPUs (AMD EPYC).", "single point in VASP (r²SCAN), 7 runs (95 to 99 atoms): 172 to 1,620 s each on 16 vCPUs (AMD EPYC, Intel Xeon).", "single points of a free atom or molecule in VASP, in several spin states (r²SCAN), 4 runs (2 to 4 atoms): 124 to 321 s each on 16 vCPUs (AMD EPYC, Intel Xeon).", "a leg of a r²SCAN trajectory in VASP, 15 runs (99 atoms): 2,064 to 6,186 s each on 16 vCPUs (AMD EPYC, Intel Xeon).", "single points in VASP (r²SCAN, r²SCAN+rVV10, PBEsol, RPBE), 2 runs (97 to 99 atoms): 265 to 1,227 s each on 16 vCPUs (AMD EPYC, Intel Xeon).", "single points of a free atom or molecule in VASP, in several spin states (r²SCAN, r²SCAN+rVV10, PBEsol, RPBE) (2 atoms): 161 s on 16 vCPUs (AMD EPYC).", "r²SCAN single point in VASP, with Bader's charges by critic2 (99 atoms): 238 s on 16 vCPUs (AMD EPYC).", "single points in VASP (r²SCAN, HSE06), 2 runs (97 to 99 atoms): 1,044 to 5,740 s each on 16 vCPUs (AMD EPYC).", "single points of a free atom or molecule in VASP, in several spin states (r²SCAN, HSE06) (2 atoms): 139 s on 16 vCPUs (AMD EPYC)."]}